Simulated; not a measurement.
{"formula": "ZrNb2Mo", "space_group": "P4/mmm", "property": "orbital make-up of the electronic states", "method": {"name": "r²SCAN, with Löwdin's projections of the states", "program": "our DFT code", "known_error": "In our tests on 61 crystals, our DFT code and VASP agreed within 0.05 eV on a centre and 1 point on a share nine times in ten, but another choice of orbitals often changes a share by 10 to 60% of itself, and typically moves a centre by 0.1 eV, or by 0.3 for an early metal's d and 0.7 for a metal's p."}, "notes": ["Our DFT code projects the states on free atoms' orbitals, made orthogonal by Löwdin's method, and our own script averages over energy, so counts and shares are approximate.", "A shell's centre is the mean energy of the middle 80% of its filled states, over all its element's atoms, and its marks are the means around their 10% and 90% points. Its count includes its share of the bonds, so a formally empty shell has one too.", "Energies are from the Fermi level, and states are counted down to −17 eV. A shell may have gaps between its marks, so its centre is a mean and needn't be a level. Weight in a distant band can pull a mark far out, and the centre too.", "Densities of states are of both spins, and are converged to about 5%, except beside narrow peaks and in dips. Those at the Fermi level are averaged over about 0.1 eV, so beside a steep edge they take in its tail.", "The rest of the states lies in shells that aren't named, such as most elements' outer s, or in no orbital, as between the atoms. Most metals' empty p shells aren't projected on, so their neighbours' counts and shares take in part of that weight."], "values": {"filled_shells": {"Zr 4d": {"electrons_per_atom": 3.1, "centre_eV": -1.48, "lower_mark_eV": -3.2, "upper_mark_eV": -0.3}, "Nb 4d": {"electrons_per_atom": 4.2, "centre_eV": -1.83, "lower_mark_eV": -3.5, "upper_mark_eV": -0.4}, "Mo 4d": {"electrons_per_atom": 5.3, "centre_eV": -2.03, "lower_mark_eV": -3.6, "upper_mark_eV": -0.5}}, "states_at_the_fermi_level_per_eV_per_atom": 1.14, "mean_states_per_eV_per_atom_in_ranges_from_the_fermi_level": {"−1.5 to 0 eV": 1.27, "−0.3 to 0 eV": 1.25, "0 to 0.3 eV": 1.04, "0 to 1.5 eV": 0.72}, "shares_at_the_fermi_level_percent": {"Nb 4d": 47, "Zr 4d": 23, "Mo 4d": 14, "the rest": 16}, "states_at_the_fermi_level_per_eV_per_atom_of_its_element": {"Zr 4d": 1.07, "Nb 4d": 1.08, "Mo 4d": 0.64}}, "structure": {"cell": {"a": 3.251, "c": 7.015}, "sites": [["Zr", "1a", 0, 0, 0], ["Nb", "2h", 0.5, 0.5, 0.2795], ["Mo", "1b", 0, 0, 0.5]], "relaxed_in": "r²SCAN", "starting_structure": "a calculated one from the Alexandria database"}, "ground_state": {"method": "r²SCAN", "program": "our DFT code", "energy_above_hull_meV_per_atom": 77, "magnetic_order": "none"}, "notes_on_the_results": {"notes": ["Within 1.5 eV of the Fermi level the density of states, per eV and atom and averaged over about 0.1 eV, is highest (1.41) at −0.70 eV. Within 1.5 eV of the Fermi level it is lowest (0.54) at +0.75 eV."]}, "run_times": {"this_property": ["Our DFT code, r²SCAN single point with density of states (4 atoms, 605 k-points, 4,000-point k-mesh for the density of states): 23 s on 4 vCPUs (Intel Xeon)."]}}